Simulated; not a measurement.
{"formula": "C11H16O5", "space_group": "P-1", "property": "band gap", "method": {"name": "HSE06, without phonons or spin–orbit coupling, but for the values that name the coupling", "program": "dft", "known_error": "In our tests on crystals of molecules or rare-gas atoms, HSE06's gap was 2 to 4.6 eV narrower than our G₀W₀'s and 3.8 narrower than one measured band gap, though 0.3 above one edge of absorption."}, "notes": ["Coordinates of k are in the reciprocal axes of the conventional cell."], "values": {"band_gap_eV": 5.09, "gap_type": "indirect, but nearly direct", "valence_top_at": "zone-boundary point k = (0.5, 0, 0)", "conduction_bottom_at": "zone-boundary point k = (0.5, 0, −0.5)", "least_direct_gap_eV": 5.11, "least_direct_gap_at": "zone-boundary point k = (0.5, 0, −0.5)", "band_gap_with_spin_orbit_eV": 5.09}, "structure": {"cell": {"a": 6.774, "b": 8.932, "c": 9.501, "alpha": 98.08, "beta": 104.15, "gamma": 104.46}, "sites": [["C", "2i", 0.0064, 0.2876, 0.1532], ["C", "2i", 0.0569, 0.697, 0.0085], ["C", "2i", 0.1034, 0.2623, 0.9174], ["C", "2i", 0.111, 0.8125, 0.6363], ["C", "2i", 0.1547, 0.3565, 0.8032], ["C", "2i", 0.1805, 0.7993, 0.7976], ["C", "2i", 0.19, 0.2145, 0.1653], ["C", "2i", 0.2871, 0.9022, 0.5831], ["C", "2i", 0.2925, 0.2695, 0.0476], ["C", "2i", 0.2921, 0.2873, 0.7244], ["C", "2i", 0.3798, 0.3834, 0.6253], ["H", "2i", 0.0162, 0.1308, 0.3848], ["H", "2i", 0.0071, 0.3546, 0.7233], ["H", "2i", 0.0252, 0.1372, 0.8599], ["H", "2i", 0.0449, 0.6943, 0.563], ["H", "2i", 0.0705, 0.4107, 0.2173], ["H", "2i", 0.1264, 0.0851, 0.1374], ["H", "2i", 0.2004, 0.1695, 0.6557], ["H", "2i", 0.2388, 0.4795, 0.8599], ["H", "2i", 0.255, 0.9181, 0.8692], ["H", "2i", 0.3017, 0.7376, 0.8119], ["H", "2i", 0.3031, 0.2464, 0.2758], ["H", "2i", 0.345, 0.9754, 0.4114], ["H", "2i", 0.3912, 0.1981, 0.018], ["H", "2i", 0.394, 0.3925, 0.0878], ["H", "2i", 0.4294, 0.2709, 0.8024], ["H", "2i", 0.4333, 0.6037, 0.4987], ["O", "2i", 0.2117, 0.6598, 0.0685], ["O", "2i", 0.2202, 0.9256, 0.4479], ["O", "2i", 0.3342, 0.5045, 0.6005], ["O", "2i", 0.4747, 0.9487, 0.6582], ["O", "2i", 0.5097, 0.3266, 0.5669]], "relaxed_in": "r²SCAN+rVV10", "starting_structure": "a measured one from the Crystallography Open Database"}, "ground_state": {"method": "r²SCAN+rVV10", "program": "dft", "energy_above_hull_meV_per_atom": 122, "band_gap_eV": 3.78, "magnetic_order": "none"}, "notes_on_the_results": {"notes": ["Spin–orbit coupling doesn't change the gap in r²SCAN on this structure, and so is taken not to change HSE06's.", "The remaining notes are on the crystal's structure and ground state.", "Its volume ends 10% smaller than in the measured structure from which it began. The calculation leaves out thermal and zero-point expansion."]}, "run_times": {"this_property": ["HSE06 single point with band energies (64 atoms, 12 k-points, bands at 6 k-points): 15 s on 16 vCPUs (AMD EPYC).", "r²SCAN single point, 2 runs (64 atoms): 6 s (24 k-points) and 16 s (90 k-points) on 16 vCPUs (AMD EPYC).", "r²SCAN single point with band energies, 3 runs (64 atoms, 24 k-points): from 11 s (bands at 45 k-points) to 15 s (bands at 78 k-points) on 16 vCPUs, summing to 38 s.", "r²SCAN+SOC single point with band energies (64 atoms, 24 k-points, with a search for the band edges over many further k-points): 21 s on 16 vCPUs (AMD EPYC).", "Together these used 26 vCPU-minutes.", "Of these, the runs added for a study of the band edges with spin–orbit coupling (methods run: r²SCAN, r²SCAN+SOC) used 22 vCPU-minutes.", "A calculation may also rest on runs that weren't added for it."]}}